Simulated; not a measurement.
{"formula": "GaAlSb2", "space_group": "I-42d", "property": "point defect", "of": {"defect": "interstitial H"}, "method": {"name": "HSE06 supercell at one k-point, with the atoms held where r²SCAN+rVV10 left them after a search in PBEsol, and corrected for its size", "program": "VASP 6.6.1, with our DFT code for the band gap and the permittivities, and pydefect 0.10.1 for the correction", "known_error": "Hydrogen's levels were 0.09 eV from measured ones on average in eight semiconductors."}, "notes": ["Charges from +1 to −1 were calculated, in a supercell of 48 atoms whose images lie 11.5 Å apart. There, at one mean-value k-point, away from Γ, VASP relaxed ten defect structures with PBEsol, and then, with r²SCAN+rVV10, the best at each charge that the defect held. A relaxation stops, often at its first step in the second functional, once it is predicted to gain under 4 meV more in the first or 8 meV in the second, and that gain is counted. One that runs out of steps may have up to 50 meV left. The size correction (after Kumagai and Oba) uses a static permittivity of 13.4 to 13.5 by axis.", "Only its likeliest places were calculated, so a lower one may have been missed. Only the nearest neighbours are listed, so longer bonds may be left out.", "The remaining notes are on the crystal's structure and ground state.", "Without spin–orbit coupling, a narrow gap in r²SCAN+rVV10 of a compound of Sb, Te, Hg or Tl can be too wide as well as too narrow.", "With spin–orbit coupling a gap in r²SCAN+rVV10 is usually too narrow, so it needn't be nearer the real one than the gap without."], "structure": {"cell": {"a": 6.141, "c": 12.228}, "sites": [["Ga", "4a", 0, 0, 0], ["Al", "4b", 0, 0, 0.5], ["Sb", "8d", 0.2476, 0.25, 0.125]], "relaxed_in": "r²SCAN+rVV10", "starting_structure": "a calculated one from the Alexandria database"}, "values": {"host_band_gap_eV": 1.42, "stable_charges": [1, -1], "transition_levels": [{"charges": "+1/-1", "above_valence_band_eV": 0.55, "below_conduction_band_eV": 0.86}]}, "ground_state": {"method": "r²SCAN+rVV10", "program": "our DFT code", "energy_above_hull_meV_per_atom": 3, "magnetic_order": "none"}, "notes_on_the_results": {"notes": ["VASP then ran HSE06 on three of the defect's structures and on the perfect cell, with the atoms held. Those are the states that were stable in r²SCAN or might become so, and the hybrid hasn't tested any other charge. The valence-band top is the perfect cell's highest level, moved by r²SCAN's step from its k-point to the true top, and the gap of 1.4 eV is HSE06's by our DFT code. These values leave out spin–orbit coupling, which narrows the ground state's gap by 0.21 eV.", "As the Fermi level rises through the gap, the defect's charge goes from +1 to −1. (+1/−1) lies 0.55 eV above the valence-band top and 0.86 eV below the conduction-band bottom. It takes more than one electron at once (negative U), and there the charge 0 lies 0.41 eV higher.", "Counting from the valence-band top, the study from r²SCAN+rVV10's energies, in the same gap, has (+1/−1) at 0.38 eV.", "At a charge of +1, it has 1 Sb at 1.78 Å and 1 Ga at 1.81 Å. At a charge of −1, it has 2 Al at 1.78 to 1.85 Å."]}, "run_times": {"this_property": ["Our DFT code, r²SCAN single point, 2 runs (8 atoms): 7 s (36 k-points) and 7 s (200 k-points) on 4 vCPUs (AMD EPYC).", "Our DFT code, r²SCAN single point with band energies, 3 runs (8 atoms): from 7 s (75 k-points, bands at 4 k-points) to 10 s (36 k-points, bands at 49 k-points) on 4 vCPUs (AMD EPYC), summing to 25 s.", "Our DFT code, HSE06 single point with band energies (8 atoms, 75 k-points, bands at 5 k-points): 89 s on 16 vCPUs (AMD EPYC).", "Our DFT code, r²SCAN DFPT Γ-point phonons, permittivity and Born charges with their ground state (8 atoms, 5×5×5 k-mesh, 9×9×9 k-mesh for the density and further k-points of its own for the field's response): 80 s on 16 vCPUs (AMD EPYC).", "pydefect, finite-size charge corrections, 12 runs: 2 to 3 s each on 4 vCPUs, summing to 26 s.", "Its runs, timed or not, include those on the perfect crystal, and the semilocal search for the defect's structures."]}}